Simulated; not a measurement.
{"formula": "C18H17N3S2", "space_group": "P2_1", "property": "band gap", "method": {"name": "HSE06, without phonons or spin–orbit coupling, but for the values that name the coupling", "program": "dft", "known_error": ""}, "notes": ["Coordinates of k are in the reciprocal axes of the conventional cell."], "structure": {"cell": {"a": 10.568, "b": 6.028, "c": 13.355, "beta": 112.44}, "sites": [["C", "2a", 0.0168, 0, 0.1242], ["C", "2a", 0.0299, 0.6248, 0.1892], ["C", "2a", 0.0888, 0.8332, 0.1952], ["C", "2a", 0.1054, 0.0346, 0.5558], ["C", "2a", 0.1004, 0.0837, 0.8882], ["C", "2a", 0.1128, 0.4581, 0.9532], ["C", "2a", 0.1334, 0.0321, 0.4612], ["C", "2a", 0.156, 0.2016, 0.6324], ["C", "2a", 0.1729, 0.2496, 0.96], ["C", "2a", 0.2133, 0.1948, 0.4406], ["C", "2a", 0.2323, 0.3677, 0.6098], ["C", "2a", 0.2633, 0.3673, 0.5156], ["C", "2a", 0.2696, 0.6261, 0.766], ["C", "2a", 0.3134, 0.2028, 0.0426], ["C", "2a", 0.3402, 0.5669, 0.52], ["C", "2a", 0.3493, 0.6772, 0.614], ["C", "2a", 0.392, 0.6511, 0.4439], ["C", "2a", 0.4184, 0.5367, 0.1957], ["H", "2a", 0.0434, 0.9034, 0.5691], ["H", "2a", 0.0622, 0.1626, 0.1281], ["H", "2a", 0.0861, 0.4947, 0.2444], ["H", "2a", 0.0929, 0.8981, 0.4038], ["H", "2a", 0.135, 0.2044, 0.7057], ["H", "2a", 0.1464, 0.9208, 0.8936], ["H", "2a", 0.1671, 0.5874, 0.0098], ["H", "2a", 0.1905, 0.8655, 0.2548], ["H", "2a", 0.1606, 0.6357, 0.7512], ["H", "2a", 0.2353, 0.1916, 0.3678], ["H", "2a", 0.3167, 0.7883, 0.7907], ["H", "2a", 0.3187, 0.5063, 0.8305], ["H", "2a", 0.3386, 0.0267, 0.046], ["H", "2a", 0.3923, 0.296, 0.026], ["H", "2a", 0.3931, 0.8371, 0.6433], ["H", "2a", 0.442, 0.8135, 0.46], ["H", "2a", 0.4801, 0.7855, 0.3072], ["N", "2a", 0.2866, 0.5589, 0.6678], ["N", "2a", 0.3802, 0.5385, 0.3581], ["N", "2a", 0.4316, 0.6356, 0.2896], ["S", "2a", 0.3332, 0.2796, 0.1788], ["S", "2a", 0.4827, 0.6515, 0.1121]], "relaxed_in": "r²SCAN+rVV10", "starting_structure": "a measured one from the Crystallography Open Database"}, "values": {"band_gap_eV": 3.14, "gap_type": "indirect, but nearly direct", "valence_top_at": "Γ", "conduction_bottom_at": "zone-boundary point k = (0.5, 0, −0.5)", "least_direct_gap_eV": 3.16, "least_direct_gap_at": "zone-boundary point k = (0, 0, 0.5)", "band_gap_with_spin_orbit_eV": 3.14}, "ground_state": {"method": "r²SCAN+rVV10", "program": "dft", "energy_above_hull_meV_per_atom": 206, "band_gap_eV": 2.51, "magnetic_order": "none"}, "notes_on_the_results": {"notes": ["Spin–orbit coupling doesn't change the gap in r²SCAN on this structure, and so is taken not to change HSE06's."]}, "run_times": {"this_property": ["HSE06 single point with band energies (80 atoms, 12 k-points, bands at 7 k-points): 1.7 min on 32 vCPUs (Intel Xeon).", "r²SCAN single point, 2 runs (80 atoms): 23 s (12 k-points) and 58 s (50 k-points) on 16 vCPUs (Intel Xeon).", "r²SCAN single point with band energies, 3 runs (80 atoms, 12 k-points): from 22 s (bands at 10 k-points) to 26 s (bands at 36 k-points) on 16 vCPUs (AMD EPYC), summing to 73 s.", "r²SCAN+SOC single point with band energies (80 atoms, 12 k-points, with a search for the band edges over many further k-points): 10 min on 16 vCPUs (Intel Xeon).", "Together these used 4.3 vCPU-hours.", "Of these, the runs added for a study of the band edges with spin–orbit coupling (methods run: r²SCAN, r²SCAN+SOC) used 3.4 vCPU-hours.", "A calculation may also rest on runs that weren't added for it."]}}